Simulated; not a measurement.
{"what": "The passage of one V atom through monolayer GaS with one S vacancy in the upper face.", "series": ["Metals through monolayer GaS with one S vacancy in the upper face (the metal changes)", "V through openings in monolayer GaS (the opening changes)", "V through sheets with one chalcogen vacancy in the upper face (the sheet changes)"], "method": "Plane-wave PAW DFT in our DFT code, with a smooth cutoff about 390 eV, Gaussian smearing of 0.01 eV, a dipole correction and a search for lower electronic states at each minimum and top. Structures, and every value that names no other method, are from r²SCAN+rVV10 on Γ alone, at its own lattice constant. The values of HSE06+rVV10, rev-vdW-DF2, RPBE are single points at those structures, and not their own minima or saddles. HSE06's rVV10 has our DFT code's own fitted damping. RPBE has no dispersion. VASP 6.6.1 repeated r²SCAN+rVV10's single points with its own PAW datasets, at 600 eV. Each value under energies includes the change that r²SCAN+rVV10 gave on a Γ-centred 3×3 k-mesh. The periodic cell is neutral, with one guest, and the sheet free-standing, with no substrate, metal film or field. Energies are static, with no zero-point or thermal terms, and with collinear spin and no spin–orbit coupling.", "search": "The learned potential PET-MAD-S 1.6 proposed the structures: it dropped the atom on up to ten spots of each face (or of one, where they're alike) and put it at 16 random places in the sheet, all within 2.7 Å of the defect's middle, and relaxed 8 ways through, of which 3 had their minima relaxed in DFT. The minima and tops given here were then relaxed in r²SCAN+rVV10, with every atom free and the cell fixed, the tops by a climbing elastic band. The atom was also dropped into the widest channel, and straight over the potential's best landing, in r²SCAN+rVV10 itself. The path is the lowest over all those hops, which may be joined through copies by symmetry. Hops that looked far lower than the highest weren't climbed. No path was tried on which the atom stays behind in place of one of the sheet's, so a lower route may exist. The landings and the path were chosen on the coarser k-mesh. In choosing the deepest minimum, one more within 0.15 eV of the lowest was also compared on the finer one.", "lab_check": "The barriers are unchecked, as we found no measured one for a metal's passage through a known opening. Against related measurements, mostly on supported sheets or bulk crystals, r²SCAN+rVV10 missed two of our marks. Taking a top under the free atom's energy plus 0.3 eV as passable, it gave 4 of 5 reported outcomes (3 of them inferred with DFT's help), but not the only one that was blocked, Au at bilayer silica. For K on graphene it gave a binding 46% (0.46 eV) stronger, and a height just over 7% lower, than those on graphite, against marks of 25% and 7%. It met our marks on 6 bond lengths in graphene's holes (1.2% off on average; 4 are EXAFS fits of N-doped carbon powders) and on adatoms' sites and magnetism (5 of 6 right, but not Co's site).", "known_errors": "The search can miss a lower path or minimum. A second one, with other random starts and twice the effort, moved 5 of 58 random cases' barriers by over 0.1 eV: one down by 0.4 eV (53%), and four up by 8 to 14%. Another learned potential led DFT to a barrier over 0.1 eV lower in 2 of 27 (by 4 to 5%), and to such a deeper minimum in 1 of 28 (by 7% of its binding). Cells about twice as large moved 10 barriers by 0.05 eV on average (1.5% of their mean, but 45% of the smallest), and their binding energies by up to 7%, though the cases that depend most on the k-mesh weren't among them. In 4 cases VASP, on the same structures, differed by up to 0.02 eV in the barrier (at most 8%) and up to 0.13 eV in the binding energy (29% of that one).", "definitions": "A minimum counts if the guest has pulled none of the sheet's atoms from its place and lies within 3.5 Å of the defect's axis, or else only where no other was found. A landing is the lowest such one that an atom dropped from that side relaxed into, which can lie within the sheet, or at which the proposed paths stopped at over 2.8 Å from the middle on that side, if the way from there has the same top. A barrier is the path's top over that landing, so it leaves out the energy to get away again afterwards. The binding energy is the free atom's and the empty sheet's, less that of the deepest minimum that counts, which needn't lie on the path. A height is over the sheet's middle plane, as that lies about the atom. The solid metal is bcc V. An atom is out of its place if it has lost over half of its bonds or, except at a landing, if the guest has taken its site. Such exchanges weren't searched for, and can lie much deeper.", "empty_sheet": {"cell": "Ga32S31", "unstrained_lattice_constant_A": 3.577, "faces_are_alike": false, "widest_straight_channel_radius_to_the_nuclei_A": 1.96, "cell_moment_muB": {"r²SCAN+rVV10": 0.0, "HSE06+rVV10": 0.0, "rev-vdW-DF2": 0.0, "RPBE": 0.0, "r²SCAN+rVV10 in VASP": 0.0}, "highest_filled_and_lowest_empty_level_from_the_upper_vacuum_eV": {"r²SCAN+rVV10": [-6.12, -4.05], "HSE06+rVV10": [-6.36, -3.89]}, "about": "This is the lowest form that was found from starts near the plain cut. One whose atoms have hopped to other sites could be lower.", "largest_move_as_the_opening_relaxed_A": 0.27}, "free_atom_moment_muB": {"r²SCAN+rVV10": 5.0, "HSE06+rVV10": 5.0, "rev-vdW-DF2": 5.0, "RPBE": 5.0, "r²SCAN+rVV10 in VASP": 5.0}, "outcome": "A trap lies on the path, out of which the atom has to climb about 1.9 eV in r²SCAN+rVV10, more than the barrier from above. On the way from below the atom meets a trap, out of which it has to climb about 2.5 eV in r²SCAN+rVV10, more than the barrier from that side.", "energies": {"barrier_from_above_eV": {"r²SCAN+rVV10": 1.77, "HSE06+rVV10": 1.87, "rev-vdW-DF2": 1.4, "RPBE": 1.56, "r²SCAN+rVV10 in VASP": 1.77}, "barrier_from_below_eV": {"r²SCAN+rVV10": 1.0, "HSE06+rVV10": 1.19, "rev-vdW-DF2": 0.73, "RPBE": 0.86, "r²SCAN+rVV10 in VASP": 1.01}, "binding_energy_eV": {"r²SCAN+rVV10": 4.03, "HSE06+rVV10": 3.53, "rev-vdW-DF2": 4.43, "RPBE": 3.73, "r²SCAN+rVV10 in VASP": 4.02}, "top_over_the_free_atom_eV": {"r²SCAN+rVV10": -1.27, "HSE06+rVV10": -0.95, "rev-vdW-DF2": -1.67, "RPBE": -0.93, "r²SCAN+rVV10 in VASP": -1.27}, "top_over_the_deepest_minimum_eV": {"r²SCAN+rVV10": 2.76, "HSE06+rVV10": 2.57, "rev-vdW-DF2": 2.76, "RPBE": 2.8, "r²SCAN+rVV10 in VASP": 2.75}, "deepest_minimum_over_the_solid_metal_eV": {"r²SCAN+rVV10": 0.88}, "top_over_the_solid_metal_eV": {"r²SCAN+rVV10": 3.64}, "deepest_minimum_over_an_adatom_on_the_perfect_sheet_eV": {"r²SCAN+rVV10": -2.53, "HSE06+rVV10": -2.34, "rev-vdW-DF2": -2.48, "RPBE": -2.33}, "top_over_an_adatom_on_the_perfect_sheet_eV": {"r²SCAN+rVV10": 0.23, "HSE06+rVV10": 0.23, "rev-vdW-DF2": 0.29, "RPBE": 0.47}}, "agreement": {"barrier_from_above": "The 4 functionals span 0.47 eV (27% of r²SCAN+rVV10's value), and agree on the sign.", "binding_energy": "The 4 functionals span 0.90 eV (22% of r²SCAN+rVV10's value), and agree on the sign.", "top_over_the_free_atom": "The 4 functionals span 0.74 eV (58% of r²SCAN+rVV10's value), and agree on the sign."}, "landing_from_above": {"height_A": 2.77, "nearest_neighbours_A": {"Ga": [2.5, 2.52, 2.88], "S": [2.51, 2.56]}, "guest_hirshfeld_moment_muB": 2.83, "guest_bader_charge_e": 0.91, "largest_move_of_a_sheet_atom_A": 0.41, "cell_moment_muB": {"r²SCAN+rVV10": 3.0, "HSE06+rVV10": 3.0, "rev-vdW-DF2": 3.0, "RPBE": 3.0, "r²SCAN+rVV10 in VASP": 3.0}, "highest_filled_and_lowest_empty_level_from_the_upper_vacuum_eV": {"r²SCAN+rVV10": [-5.2, -4.25], "HSE06+rVV10": [-5.35, -3.79]}}, "landing_from_below": {"height_A": -3.7, "nearest_neighbours_A": {"S": [2.35, 2.38, 2.38], "Ga": [2.75]}, "guest_hirshfeld_moment_muB": 2.75, "guest_bader_charge_e": 1.24, "sheet_bonds_opened": ["Ga–S from 2.37 to 2.87 Å"], "sheet_bonds_made": ["Ga–Ga from 3.12 to 2.47 Å", "Ga–Ga from 3.12 to 2.47 Å"], "largest_move_of_a_sheet_atom_A": 0.99, "cell_moment_muB": {"r²SCAN+rVV10": 3.0, "HSE06+rVV10": 3.0, "rev-vdW-DF2": 3.0, "RPBE": 3.0, "r²SCAN+rVV10 in VASP": 3.0}, "highest_filled_and_lowest_empty_level_from_the_upper_vacuum_eV": {"r²SCAN+rVV10": [-5.37, -4.85], "HSE06+rVV10": [-5.6, -4.41]}}, "deepest_minimum": {"height_A": 0.06, "nearest_neighbours_A": {"Ga": [2.4, 2.41, 2.41, 2.5, 2.5, 2.5], "S": [2.57]}, "guest_hirshfeld_moment_muB": 0.93, "guest_bader_charge_e": 0.79, "largest_move_of_a_sheet_atom_A": 0.3, "cell_moment_muB": {"r²SCAN+rVV10": 1.0, "HSE06+rVV10": 1.0, "rev-vdW-DF2": 1.0, "RPBE": 1.0, "r²SCAN+rVV10 in VASP": 1.0}, "highest_filled_and_lowest_empty_level_from_the_upper_vacuum_eV": {"r²SCAN+rVV10": [-5.67, -4.61], "HSE06+rVV10": [-5.97, -4.28]}}, "top_of_the_path": {"height_A": -1.67, "nearest_neighbours_A": {"S": [2.29, 2.38, 2.43], "Ga": [2.39, 2.47, 2.54]}, "guest_hirshfeld_moment_muB": 2.42, "guest_bader_charge_e": 1.06, "sheet_bonds_opened": ["Ga–S from 2.33 to 3.25 Å"], "largest_move_of_a_sheet_atom_A": 0.54, "cell_moment_muB": {"r²SCAN+rVV10": 3.0, "HSE06+rVV10": 3.0, "rev-vdW-DF2": 3.0, "RPBE": 3.0, "r²SCAN+rVV10 in VASP": 3.0}, "highest_filled_and_lowest_empty_level_from_the_upper_vacuum_eV": {"r²SCAN+rVV10": [-5.41, -4.63], "HSE06+rVV10": [-5.53, -4.31]}, "energy_of_bending_the_sheet_alone_eV": 2.78}, "path": {"about": "From above to below, in r²SCAN+rVV10, without the finer mesh. Energies count from the landing from above, and the images' include the smearing's entropy.", "steps": [{"minimum_eV": 0.0, "height_A": 2.77, "nearest_neighbours_A": {"Ga": [2.5, 2.52, 2.88], "S": [2.51, 2.56]}}, {"hop": "climbed", "top_eV": 0.73, "images_height_A": [2.77, 2.4, 1.86, 1.42, 1.02, 0.82], "images_eV": [0.0, 0.31, 0.73, 0.46, 0.5, 0.41], "images_cell_moment_muB": [3.0, 3.0, 3.0, 3.0, 3.0, 3.0]}, {"minimum_eV": 0.41, "height_A": 0.82, "nearest_neighbours_A": {"Ga": [2.33, 2.33, 2.67, 2.67, 2.67], "S": [2.61, 2.62]}}, {"hop": "climbed", "top_eV": 0.45, "images_height_A": [0.82, 0.77, 0.71, 0.47, 0.19], "images_eV": [0.41, 0.45, 0.34, 0.36, 0.1], "images_cell_moment_muB": [3.0, 3.0, 3.0, 3.0, 3.0]}, {"minimum_eV": 0.1, "height_A": 0.19, "nearest_neighbours_A": {"S": [2.42, 2.52], "Ga": [2.48, 2.5, 2.56, 2.59, 2.6, 2.93]}}, {"hop": "climbed", "top_eV": 1.63, "images_height_A": [0.19, -0.28, -0.82, -0.82, -0.86, -1.67, -2.65, -2.93, -3.05], "images_eV": [0.1, 0.97, 0.91, 0.84, 1.01, 1.63, 1.04, 0.96, 0.92], "images_cell_moment_muB": [3.0, 3.0, 3.0, 3.0, 3.0, 3.0, 3.0, 3.0, 3.0], "its_dips_relaxed": [{"minimum_eV": 0.81, "height_A": -0.82, "nearest_neighbours_A": {"Ga": [2.38, 2.46, 2.5, 2.59, 2.93], "S": [2.53, 2.54, 2.54]}}]}, {"minimum_eV": 0.92, "height_A": -3.05, "nearest_neighbours_A": {"S": [2.21, 2.55, 2.56], "Ga": [2.54, 2.58]}}, {"hop": "climbed", "top_eV": 1.51, "images_height_A": [-3.05, -2.74, -2.71, -2.72, -2.45, -1.74, -1.45, -1.37, -1.35], "images_eV": [0.92, 1.03, 1.25, 1.51, 0.46, 0.15, -0.16, -0.58, -0.85], "images_cell_moment_muB": [3.0, 1.0, 1.0, 1.0, 1.0, 1.0, 1.0, 1.0, 1.0]}, {"minimum_eV": -0.85, "height_A": -1.35, "nearest_neighbours_A": {"S": [2.29, 2.29, 2.33], "Ga": [2.46, 2.69]}}, {"hop": "climbed", "top_eV": 1.03, "images_height_A": [-1.35, -2.38, -3.02, -3.24, -3.51, -3.7], "images_eV": [-0.85, 0.1, 0.37, 0.72, 1.03, 0.8], "images_cell_moment_muB": [1.0, 3.0, 3.0, 3.0, 3.0, 3.0]}, {"minimum_eV": 0.8, "height_A": -3.7, "nearest_neighbours_A": {"S": [2.35, 2.38, 2.38], "Ga": [2.75]}}], "crosses_this_far_from_the_axis_A": 2.4, "higher_paths_tops_eV": [1.76, 2.09]}, "structures": {"about": "Cartesian positions in Å, from r²SCAN+rVV10, of the guest and of 24 of the sheet's atoms about its way.", "cell": [[14.308, 0.0, 0.0], [-7.154, 12.391, 0.0], [0.0, 0.0, 19.0]], "empty": ["Ga -1.56 0.90 1.17", "Ga -1.74 1.00 -1.29", "S 0.00 0.00 -2.47", "S -1.74 2.99 2.26", "S -1.79 3.10 -2.29", "Ga 0.00 -1.80 1.17", "Ga 0.00 -2.01 -1.29", "S 1.72 -3.00 2.26", "S 1.79 -3.10 -2.29", "Ga 1.56 0.90 1.17", "Ga 1.74 1.00 -1.29", "S 3.46 0.01 2.26", "S 3.58 0.00 -2.29", "Ga 0.00 4.12 1.22", "S 1.74 2.99 2.26", "S 1.79 3.10 -2.29", "Ga -5.32 1.03 1.24", "Ga -5.35 1.03 -1.20", "S -3.46 0.01 2.26", "S -3.58 0.00 -2.29", "Ga -3.57 -2.06 1.22", "Ga -3.59 -2.07 -1.22", "S -1.72 -3.00 2.26", "S -1.79 -3.10 -2.29"], "landing_from_above": ["V -0.98 -0.54 2.67", "Ga -1.60 1.22 1.01", "Ga -1.81 1.09 -1.41", "S -0.03 -0.01 -2.42", "S -1.82 3.15 2.28", "S -1.79 3.18 -2.42", "Ga 0.34 -1.96 1.07", "Ga 0.05 -2.08 -1.35", "S 1.86 -3.18 2.31", "S 1.85 -3.13 -2.38", "Ga 1.26 0.69 1.35", "Ga 1.66 0.96 -1.10", "S 3.45 -0.04 2.29", "S 3.52 0.00 -2.19", "Ga 0.00 4.15 1.23", "S 1.69 2.97 2.28", "S 1.77 3.05 -2.19", "Ga -5.37 1.06 1.23", "Ga -5.37 1.03 -1.21", "S -3.44 0.04 2.26", "S -3.63 0.01 -2.36", "Ga -3.54 -2.02 1.18", "Ga -3.56 -2.04 -1.26", "S -1.66 -2.91 2.27", "S -1.79 -3.11 -2.33"], "landing_from_below": ["V -1.77 1.02 -3.41", "Ga -0.76 0.44 1.54", "Ga -1.61 0.93 -0.67", "S 0.04 -0.02 -2.35", "S -1.72 3.03 2.30", "S -1.76 2.98 -2.07", "Ga -0.27 -1.96 1.24", "Ga -0.03 -2.23 -1.23", "S 1.65 -3.00 2.20", "S 1.79 -3.13 -2.41", "Ga 1.57 1.22 1.24", "Ga 1.91 1.14 -1.23", "S 3.43 0.08 2.20", "S 3.60 0.01 -2.41", "Ga -0.03 4.16 1.30", "S 1.84 3.24 2.32", "S 1.79 3.16 -2.41", "Ga -5.28 0.99 1.33", "Ga -5.41 1.09 -1.12", "S -3.49 -0.03 2.30", "S -3.46 0.03 -2.07", "Ga -3.61 -2.05 1.31", "Ga -3.56 -2.20 -1.15", "S -1.88 -3.22 2.32", "S -1.85 -3.13 -2.41"], "deepest_minimum": ["V -0.09 -0.05 -0.07", "Ga -1.63 1.01 1.44", "Ga -1.81 1.12 -1.46", "S -0.04 -0.02 -2.64", "S -1.80 3.13 2.38", "S -1.81 3.20 -2.41", "Ga 0.05 -1.92 1.44", "Ga 0.06 -2.13 -1.46", "S 1.81 -3.12 2.38", "S 1.87 -3.17 -2.41", "Ga 1.57 0.91 1.38", "Ga 1.75 1.01 -1.40", "S 3.55 0.00 2.30", "S 3.61 -0.01 -2.32", "Ga -0.01 4.10 1.24", "S 1.77 3.07 2.30", "S 1.79 3.13 -2.32", "Ga -5.36 1.04 1.24", "Ga -5.38 1.03 -1.20", "S -3.58 0.02 2.34", "S -3.63 0.00 -2.34", "Ga -3.52 -2.03 1.24", "Ga -3.54 -2.04 -1.21", "S -1.77 -3.11 2.34", "S -1.81 -3.15 -2.34"], "top_of_the_path": ["V -1.87 -0.88 -1.76", "Ga -1.38 1.12 1.33", "Ga -1.57 1.42 -1.16", "S 0.16 0.05 -2.57", "S -1.80 3.18 2.45", "S -1.75 3.29 -2.37", "Ga 0.16 -1.71 1.23", "Ga 0.24 -2.08 -1.30", "S 1.78 -3.07 2.29", "S 1.88 -3.16 -2.36", "Ga 1.42 0.80 1.20", "Ga 1.76 1.02 -1.21", "S 3.46 0.00 2.29", "S 3.58 0.01 -2.25", "Ga -0.01 4.15 1.33", "S 1.72 2.97 2.29", "S 1.79 3.12 -2.22", "Ga -5.29 1.03 1.15", "Ga -5.35 0.99 -1.29", "S -3.38 0.04 2.10", "S -3.94 -0.30 -2.57", "Ga -3.55 -2.07 1.15", "Ga -3.89 -2.35 -1.28", "S -1.67 -2.96 2.15", "S -1.96 -3.21 -2.46"]}, "run_times": ["relaxation with r²SCAN+rVV10 in our DFT code (4 atoms): 8 s on 8 vCPUs (AMD EPYC).", "starting structures, relaxed by the learned potential PET-MAD-S 1.6 (63 atoms): 28 s on 4 vCPUs (AMD EPYC).", "r²SCAN+rVV10 relaxations in our DFT code, with searches for lower electronic states, 35 runs (63 to 64 atoms): 27 to 1,128 s each on 16 vCPUs (AMD EPYC, Intel Xeon).", "a search for resting places and paths, by the learned potential PET-MAD-S 1.6 (64 atoms): 1,844 s on 8 vCPUs (AMD EPYC).", "r²SCAN+rVV10 climbing elastic band in our DFT code, with a search for lower electronic states at its top, 12 runs (64 atoms): 404 to 3,634 s each on 16 vCPUs (AMD EPYC, Intel Xeon).", "single points in our DFT code, with searches for lower electronic states, by r²SCAN+rVV10, rev-vdW-DF2, RPBE, 7 runs (1 to 64 atoms): 164 to 1,070 s each on 16 vCPUs (AMD EPYC, AMD EPYC 9755, Intel Xeon).", "HSE06+rVV10 single point in our DFT code, started from r²SCAN+rVV10's, with searches for lower electronic states, 4 runs (64 atoms): 26 to 38 s each on one H100.", "single points in our DFT code, with searches for lower electronic states, by r²SCAN+rVV10 (63 atoms): 78 s on 16 vCPUs (Intel Xeon).", "HSE06+rVV10 single point in our DFT code, started from r²SCAN+rVV10's, with searches for lower electronic states, 2 runs (1 to 63 atoms): 19 to 21 s each on one H200.", "r²SCAN+rVV10 relaxation of the solid metal in our DFT code (1 atoms): 21 s on 8 vCPUs (AMD EPYC)."]}